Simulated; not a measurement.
{"formula": "K5ClF4", "space_group": "R-3m", "property": "Bader charges", "method": {"name": "r²SCAN, with Bader's analysis of the density", "program": "our DFT code", "known_error": "In our tests on over 100 crystals, our DFT code's and VASP's mean charges of an element differed by 0.01 e in the median, and by about 0.3 e at most, in perchlorates, where our DFT code's match a calculation with all the electrons."}, "notes": ["A Bader charge is not an oxidation state: in a salt it's usually smaller, and in an alloy it also counts how the atoms share the space.", "Our own script averages the atoms' charges, and gives any maximum of the density on a bond between two like atoms of a non-metal or metalloid to those atoms.", "The remaining notes are on the crystal's structure and ground state.", "The gap of a halide in r²SCAN is typically 25 to 35% too narrow, by our tests."], "values": {"mean_charges_e": {"K": 0.87, "Cl": -0.83, "F": -0.87}, "mean_basin_volumes_Å3": {"K": 20.0, "Cl": 33.4, "F": 18.8}}, "structure": {"cell": {"a": 3.892, "c": 47.742}, "sites": [["K", "3a", 0, 0, 0], ["K", "6c", 0, 0, 0.2093], ["K", "6c", 0, 0, 0.3952], ["Cl", "3b", 0, 0, 0.5], ["F", "6c", 0, 0, 0.0929], ["F", "6c", 0, 0, 0.3024]], "relaxed_in": "r²SCAN", "starting_structure": "a calculated one from the Alexandria database"}, "ground_state": {"method": "r²SCAN", "program": "our DFT code", "energy_above_hull_meV_per_atom": 27, "magnetic_order": "none"}, "run_times": {"this_property": ["Our DFT code, r²SCAN single point with Bader charges (10 atoms, 200 k-points): 17 s on 4 vCPUs (Intel Xeon)."]}}